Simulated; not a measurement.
{"material": "Bi on Ga₂AsSb(001)", "family": "semiconductors under one contact", "design": {"semiconductor": "Ga2AsSb", "face": "(001)", "contact": "Bi"}, "name": "Bi on Ga₂AsSb(001)", "semiconductor": "Ga2AsSb", "semiconductor_face": "(001)", "contact": "Bi", "contact_structure": "arsenic type", "contact_space_group": "R-3m", "spin": "none, so any magnetic order is left out", "terminating_element": null, "segregated_element": null, "method": "Periodic cells of alternating semiconductor and contact, each with two interfaces and its own orientation of the contact, which takes the strain. The learned potential PET-MAD chose each cell's endings and arrangement. Our DFT code then relaxed all but the semiconductor's middle in r²SCAN (PAW, 480 eV). A barrier joins r²SCAN's Fermi level to the bulk's HSE06 band edges through the electrostatic potential in that middle, with spin–orbit coupling in the valence edge. It and the interface energy are means of the cell's two interfaces. The interface energy is against the bulk semiconductor and the strained contact, whose strain energy is the learned potential's, at the chemical potentials given, which are in the middle of any range that is left free, and against the pure element for any added atoms. That with no reservoir has each cell at the potentials that favour it least, of those that the two crystals allow with the difference between the two mixed elements held as given. A relaxation has settled once its forces are under 0.12 eV/Å and the next step promises under 0.03 eV, or once they are under 0.35 eV/Å and two steps have gained under 0.03 eV.", "check_against_measurements": {"summary": "The calculated electron barriers were compared with 84 published values, for cleanly laid metals and a few silicides on 16 semiconductors, and their difference between two semiconductors under one contact was 0.42 eV off (root mean square), or 0.38 eV without two partly finished cases. Diamond, SiC, GaN and ZnO were then set aside, as their barriers had been 0.6 to 1.2 eV off in separate checks of changing the contact, and on the other eleven it was 0.30 eV off, against 0.58 eV for predicting none, with barriers that were 0.16 eV too low on average, and nearly 0.4 eV on ZnS, ZnTe and CdTe. The difference between two contacts on one III–V crystal was worse than predicting none, and so was that between two nitrides or other such compounds on Si or Ge. On Ge, counting a later comparison, six of the seven contacts that were calculated under 0.35 eV measure 0.49 to 0.60. The ordered alloys, InAs, GaSb, AlSb, AlP, BP, BAs, BeTe, CdSe, the polar faces of CdS, compound contacts on any of these but Si and Ge, hole barriers, interface energies and the effect of changing the face are unchecked.", "properties": {"electron barrier": {"bar": "missed, with an error in a change of 0.42 eV, against a bar of 0.40 and 1.50 for predicting no change, once two partly finished cases are counted", "least_change_taken_as_resolved": "0.45 eV"}}, "failed": {"a barrier's change between two contacts on one III–V crystal": "an error in a change of 0.22 eV, against a bar of 0.40 and 0.17 for predicting no change", "a barrier's change between two nitrides or other such compounds on Si or Ge": "an error in a change of 0.36 eV, against a bar of 0.40 and 0.26 for predicting no change"}}, "notes": ["arsenic's chemical potential is against its layers as r²SCAN relaxed them, which lie much further apart than in grey arsenic", "every interface is clean and at 0 K; the search lets the outer 3 to 4 Å of each crystal mix, which for a reactive metal can take up most or all of the contact, as that may be only 11 Å thick", "the search is short and can miss the lowest arrangement, and the barriers have no image lowering or band bending", "the k-mesh is shifted to leave out the zone's centre, so states at a band's very edge aren't sampled; a negative barrier means that the Fermi level lies in the band, and its size is rough", "VASP supplied the band edges' small steps from the k-mesh to the true extrema, and the spin–orbit shift", "the two mixed elements' chemical potentials differ as the energies of formation of GaAs and GaSb do, or as nearly as the contact allows", "Ga₂AsSb is an ordered crystal, which stands for the alloy with equal parts", "a parent compound's calculated gap is 0.2 to 0.4 eV too narrow, so this crystal's is probably narrower than the real alloy's"], "caution": "Some of these results are doubtful; see the notes after them.", "electron_barrier_eV": 0.02, "hole_barrier_eV": 0.4, "hse06_band_gap_eV": 0.41, "interface_energy_J_per_m2": 0.54, "interface_energy_with_no_reservoir_J_per_m2": 0.57, "values_are": "means over the cells", "cells_without_a_result": 0, "barrier_standard_error_eV": 0.17, "barrier_standard_error_is": "from the difference between a cell's two interfaces", "chemical_potentials_against_the_elements_eV": {"Ga": -0.2, "As": -0.63, "Sb": -0.2, "Bi": 0.0}, "cells": [{"contact_face": "(11-20)", "contact_strains_percent": [6.4, 0.9], "area_angstrom2": 104.6, "formula": "As24Bi36Ga54Sb30", "electron_barrier_eV": 0.13, "hole_barrier_eV": 0.29, "interface_energy_J_per_m2": 0.43, "rough_electron_barriers_at_the_semiconductors_upper_and_lower_faces_from_the_field_in_its_middle_eV": [-0.11, 0.36], "k_mesh": [4, 2, 1], "largest_force_eV_per_angstrom": 0.048, "relaxation_settled": true, "thickest_mixed_layer_angstrom": 0.0, "contact_atoms": 36, "contact_atoms_over_3.6_angstrom_from_the_semiconductors": 24, "structure_from_the_learned_potential": {"lattice_angstrom": [[8.351, 0.0, 0.0], [0.0, 12.527, 0.0], [3.503, -2.154, 41.196]], "species": ["Bi", "Bi", "Bi", "Bi", "Bi", "Bi", "Bi", "Bi", "Bi", "Bi", "Bi", "Bi", "Ga", "Ga", "Ga", "Ga", "Ga", "Ga", "Sb", "Sb", "Sb", "Sb", "Sb", "Sb", "Ga", "Ga", "Ga", "Ga", "Ga", "Ga", "As", "As", "As", "As", "As", "As", "Ga", "Ga", "Ga", "Ga", "Ga", "Ga", "Sb", "Sb", "Sb", "Sb", "Sb", "Sb", "Ga", "Ga", "Ga", "Ga", "Ga", "Ga", "As", "As", "As", "As", "As", "As", "Ga", "Ga", "Ga", "Ga", "Ga", "Ga", "Sb", "Sb", "Sb", "Sb", "Sb", "Sb", "Ga", "Ga", "Ga", "Ga", "Ga", "Ga", "As", "As", "As", "As", "As", "As", "Ga", "Ga", "Ga", "Ga", "Ga", "Ga", "Sb", "Sb", "Sb", "Sb", "Sb", "Sb", "Ga", "Ga", "Ga", "Ga", "Ga", "Ga", "As", "As", "As", "As", "As", "As", "Ga", "Ga", "Ga", "Ga", "Ga", "Ga", "Sb", "Sb", "Sb", "Sb", "Sb", "Sb", "Bi", "Bi", "Bi", "Bi", "Bi", "Bi", "Bi", "Bi", "Bi", "Bi", "Bi", "Bi", "Bi", "Bi", "Bi", "Bi", "Bi", "Bi", "Bi", "Bi", "Bi", "Bi", "Bi", "Bi"], "cartesian_positions_angstrom": [[4.164, 3.108, -16.177], [4.473, 9.709, -16.35], [6.75, 7.706, -16.494], [1.826, 5.012, -16.265], [1.326, 11.705, -16.39], [7.2, 0.958, -16.331], [6.601, 4.154, -13.666], [1.742, 8.366, -13.698], [5.728, -0.0, -13.574], [2.625, 12.495, -13.541], [1.282, 4.203, -13.378], [7.053, 8.336, -13.451], [6.208, 2.127, -11.894], [2.13, 10.36, -11.879], [1.959, 6.409, -11.832], [6.39, 6.16, -11.852], [2.041, 2.009, -11.857], [6.323, 10.496, -11.862], [4.178, 6.276, -10.396], [0.053, 10.506, -10.256], [8.293, 2.032, -10.269], [4.141, 2.163, -10.276], [4.215, 10.367, -10.281], [8.344, 6.277, -10.118], [4.178, 12.529, -8.736], [4.196, 8.304, -8.681], [4.161, 4.239, -8.689], [8.347, 8.414, -8.637], [0.003, 4.129, -8.65], [0.004, 0.01, -8.616], [6.244, 0.006, -7.293], [6.25, 4.177, -7.294], [6.26, 8.359, -7.271], [2.112, 12.53, -7.292], [2.092, 4.178, -7.28], [2.104, 8.358, -7.291], [6.254, 10.452, -5.908], [6.254, 2.092, -5.913], [6.267, 6.263, -5.91], [2.096, 10.445, -5.912], [2.098, 2.089, -5.91], [2.084, 6.271, -5.911], [0.0, 10.439, -4.326], [8.351, 2.088, -4.326], [0.0, 6.264, -4.326], [4.176, 10.439, -4.326], [4.176, 2.088, -4.326], [4.176, 6.264, -4.326], [0.0, 0.0, -2.748], [8.351, 4.176, -2.748], [8.351, 8.351, -2.748], [4.176, 12.527, -2.748], [4.176, 4.176, -2.748], [4.176, 8.351, -2.748], [6.264, 0.0, -1.374], [6.264, 4.176, -1.374], [6.264, 8.351, -1.374], [2.088, 12.527, -1.374], [2.088, 4.176, -1.374], [2.088, 8.351, -1.374], [6.264, 10.439, 0.0], [6.264, 2.088, 0.0], [6.264, 6.264, 0.0], [2.088, 10.439, 0.0], [2.088, 2.088, 0.0], [2.088, 6.264, 0.0], [0.0, 10.439, 1.579], [8.351, 2.088, 1.579], [0.0, 6.264, 1.579], [4.176, 10.439, 1.579], [4.176, 2.088, 1.579], [4.176, 6.264, 1.579], [0.0, 0.0, 3.158], [8.351, 4.176, 3.158], [8.351, 8.351, 3.158], [4.176, 12.527, 3.158], [4.176, 4.176, 3.158], [4.176, 8.351, 3.158], [6.264, 0.0, 4.531], [6.264, 4.176, 4.531], [6.264, 8.351, 4.531], [2.088, 12.527, 4.531], [2.088, 4.176, 4.531], [2.088, 8.351, 4.531], [6.263, 10.439, 5.897], [6.264, 2.087, 5.898], [6.259, 6.266, 5.903], [2.083, 10.441, 5.91], [2.083, 2.086, 5.909], [2.092, 6.267, 5.907], [4.183, 2.063, 7.488], [4.18, 6.274, 7.506], [8.339, 2.078, 7.494], [4.184, 10.437, 7.488], [8.348, 6.259, 7.486], [8.338, 10.433, 7.492], [4.166, 4.156, 9.04], [-0.013, 4.173, 9.055], [4.19, -0.018, 9.082], [-0.015, -0.011, 9.068], [0.004, 8.343, 9.059], [4.191, 8.371, 9.082], [2.084, 4.142, 10.415], [2.079, -0.013, 10.423], [2.086, 8.368, 10.442], [6.237, 4.179, 10.458], [6.272, 0.015, 10.513], [6.291, 8.377, 10.502], [1.957, 2.06, 11.792], [2.087, 6.244, 11.721], [2.062, 10.461, 11.82], [6.304, 2.136, 11.89], [6.238, 6.262, 11.824], [6.358, 10.464, 11.924], [-0.002, 1.77, 13.483], [4.091, 6.191, 13.42], [0.038, 6.168, 13.32], [4.074, 2.04, 13.366], [4.166, 10.329, 13.366], [0.13, 10.546, 13.626], [0.379, 4.03, 15.295], [1.036, -0.231, 15.934], [0.5, 8.209, 15.353], [3.514, 4.083, 15.393], [3.592, 8.27, 15.432], [4.104, -0.095, 15.385], [6.588, -0.974, 18.412], [6.026, 5.267, 18.496], [9.271, 10.144, 18.289], [3.536, 1.435, 18.625], [0.96, 3.033, 18.664], [3.631, 7.132, 18.708], [1.883, 5.376, 20.594], [5.005, 9.712, 20.344], [7.599, 1.246, 20.514], [2.574, -0.897, 20.436], [5.146, 3.128, 20.625], [7.632, 7.034, 20.41], [6.382, 5.768, 22.919], [9.073, 9.649, 22.833], [3.472, 1.187, 23.086], [6.528, -1.162, 22.934], [0.846, 2.721, 23.062], [3.746, 7.289, 22.846]]}, "structure_relaxed_in_r2scan": {"lattice_angstrom": [[8.351, 0.0, 0.0], [0.0, 12.527, 0.0], [3.438, -2.162, 41.044]], "species": ["Bi", "Bi", "Bi", "Bi", "Bi", "Bi", "Bi", "Bi", "Bi", "Bi", "Bi", "Bi", "Ga", "Ga", "Ga", "Ga", "Ga", "Ga", "Sb", "Sb", "Sb", "Sb", "Sb", "Sb", "Ga", "Ga", "Ga", "Ga", "Ga", "Ga", "As", "As", "As", "As", "As", "As", "Ga", "Ga", "Ga", "Ga", "Ga", "Ga", "Sb", "Sb", "Sb", "Sb", "Sb", "Sb", "Ga", "Ga", "Ga", "Ga", "Ga", "Ga", "As", "As", "As", "As", "As", "As", "Ga", "Ga", "Ga", "Ga", "Ga", "Ga", "Sb", "Sb", "Sb", "Sb", "Sb", "Sb", "Ga", "Ga", "Ga", "Ga", "Ga", "Ga", "As", "As", "As", "As", "As", "As", "Ga", "Ga", "Ga", "Ga", "Ga", "Ga", "Sb", "Sb", "Sb", "Sb", "Sb", "Sb", "Ga", "Ga", "Ga", "Ga", "Ga", "Ga", "As", "As", "As", "As", "As", "As", "Ga", "Ga", "Ga", "Ga", "Ga", "Ga", "Sb", "Sb", "Sb", "Sb", "Sb", "Sb", "Bi", "Bi", "Bi", "Bi", "Bi", "Bi", "Bi", "Bi", "Bi", "Bi", "Bi", "Bi", "Bi", "Bi", "Bi", "Bi", "Bi", "Bi", "Bi", "Bi", "Bi", "Bi", "Bi", "Bi"], "cartesian_positions_angstrom": [[4.178, 3.191, -16.164], [4.607, 9.802, -16.395], [6.803, 7.685, -16.458], [1.809, 5.045, -16.226], [1.28, 11.597, -16.379], [7.275, 1.027, -16.351], [6.604, 4.144, -13.64], [1.755, 8.368, -13.676], [5.679, 0.018, -13.618], [2.61, 12.454, -13.553], [1.286, 4.184, -13.349], [7.073, 8.375, -13.435], [6.197, 2.095, -11.888], [2.128, 10.356, -11.854], [1.988, 6.393, -11.842], [6.377, 6.192, -11.874], [2.024, 1.969, -11.861], [6.308, 10.566, -11.866], [4.186, 6.27, -10.382], [0.04, 10.498, -10.257], [8.28, 2.019, -10.268], [4.129, 2.151, -10.282], [4.215, 10.363, -10.273], [8.348, 6.272, -10.155], [4.17, 12.524, -8.747], [4.185, 8.3, -8.682], [4.166, 4.227, -8.697], [8.329, 8.398, -8.658], [0.007, 4.129, -8.675], [-0.0, 0.0, -8.614], [6.236, 0.002, -7.295], [6.256, 4.173, -7.302], [6.253, 8.352, -7.274], [2.111, 12.524, -7.292], [2.092, 4.175, -7.29], [2.089, 8.351, -7.298], [6.252, 10.446, -5.912], [6.255, 2.09, -5.918], [6.268, 6.256, -5.914], [2.096, 10.436, -5.917], [2.098, 2.086, -5.915], [2.082, 6.266, -5.917], [0.0, 10.439, -4.326], [8.351, 2.088, -4.326], [0.0, 6.264, -4.326], [4.176, 10.439, -4.326], [4.176, 2.088, -4.326], [4.176, 6.264, -4.326], [0.0, 0.0, -2.748], [8.351, 4.176, -2.748], [8.351, 8.351, -2.748], [4.176, 12.527, -2.748], [4.176, 4.176, -2.748], [4.176, 8.351, -2.748], [6.264, 0.0, -1.374], [6.264, 4.176, -1.374], [6.264, 8.351, -1.374], [2.088, 12.527, -1.374], [2.088, 4.176, -1.374], [2.088, 8.351, -1.374], [6.264, 10.439, 0.0], [6.264, 2.088, 0.0], [6.264, 6.264, 0.0], [2.088, 10.439, 0.0], [2.088, 2.088, 0.0], [2.088, 6.264, 0.0], [0.0, 10.439, 1.579], [8.351, 2.088, 1.579], [0.0, 6.264, 1.579], [4.176, 10.439, 1.579], [4.176, 2.088, 1.579], [4.176, 6.264, 1.579], [0.0, 0.0, 3.158], [8.351, 4.176, 3.158], [8.351, 8.351, 3.158], [4.176, 12.527, 3.158], [4.176, 4.176, 3.158], [4.176, 8.351, 3.158], [6.264, 0.0, 4.531], [6.264, 4.176, 4.531], [6.264, 8.351, 4.531], [2.088, 12.527, 4.531], [2.088, 4.176, 4.531], [2.088, 8.351, 4.531], [6.262, 10.44, 5.905], [6.261, 2.089, 5.906], [6.254, 6.265, 5.91], [2.082, 10.441, 5.924], [2.083, 2.089, 5.921], [2.091, 6.267, 5.921], [4.184, 2.077, 7.504], [4.181, 6.283, 7.522], [8.334, 2.1, 7.509], [4.187, 10.456, 7.505], [8.338, 6.266, 7.5], [8.331, 10.444, 7.51], [4.156, 4.169, 9.069], [-0.033, 4.193, 9.099], [4.193, 0.001, 9.114], [-0.02, 0.011, 9.086], [-0.014, 8.347, 9.086], [4.191, 8.388, 9.104], [2.077, 4.163, 10.446], [2.073, -0.002, 10.438], [2.08, 8.387, 10.445], [6.211, 4.208, 10.506], [6.28, 0.049, 10.534], [6.278, 8.404, 10.532], [1.966, 2.068, 11.823], [2.098, 6.28, 11.756], [2.099, 10.468, 11.852], [6.307, 2.158, 11.941], [6.19, 6.302, 11.889], [6.331, 10.509, 11.959], [0.013, 1.776, 13.54], [4.041, 6.273, 13.547], [0.025, 6.174, 13.319], [4.067, 2.054, 13.416], [4.174, 10.209, 13.407], [0.133, 10.559, 13.633], [0.391, 4.066, 15.339], [1.021, -0.227, 16.001], [0.255, 8.196, 15.392], [3.53, 4.102, 15.45], [3.337, 8.199, 15.686], [4.095, -0.149, 15.343], [6.658, -1.06, 18.28], [6.099, 5.193, 18.375], [9.381, 10.11, 18.257], [3.761, 1.501, 18.445], [0.999, 2.792, 18.429], [3.636, 6.976, 18.645], [1.873, 5.16, 20.411], [5.118, 9.823, 20.282], [7.665, 1.172, 20.411], [2.742, -0.777, 20.246], [5.267, 3.114, 20.538], [7.699, 6.916, 20.307], [6.43, 5.73, 22.861], [9.113, 9.725, 22.65], [3.455, 1.231, 22.927], [6.452, -1.264, 22.866], [0.777, 2.716, 22.91], [3.685, 7.122, 22.634]]}}, {"contact_face": "(01-12)", "contact_strains_percent": [3.0, -4.7], "area_angstrom2": 87.2, "formula": "As20Bi40Ga41Sb24", "electron_barrier_eV": -0.09, "hole_barrier_eV": 0.51, "interface_energy_J_per_m2": 0.65, "rough_electron_barriers_at_the_semiconductors_upper_and_lower_faces_from_the_field_in_its_middle_eV": [0.14, -0.33], "depth_of_the_deepest_atom_whose_bonding_differs_from_the_bulks_angstrom": 3.4, "k_mesh": [4, 4, 1], "largest_force_eV_per_angstrom": 0.073, "relaxation_settled": true, "thickest_mixed_layer_angstrom": 0.0, "contact_atoms": 40, "contact_atoms_over_3.6_angstrom_from_the_semiconductors": 32, "structure_from_the_learned_potential": {"lattice_angstrom": [[4.176, 8.351, 0.0], [-8.351, 4.176, 0.0], [-1.252, 4.994, 43.725]], "species": ["Bi", "Bi", "Bi", "Bi", "Bi", "Bi", "Bi", "Bi", "Sb", "Sb", "Sb", "Sb", "Ga", "Ga", "Ga", "Ga", "Ga", "As", "As", "As", "As", "As", "Ga", "Ga", "Ga", "Ga", "Ga", "Sb", "Sb", "Sb", "Sb", "Sb", "Ga", "Ga", "Ga", "Ga", "Ga", "As", "As", "As", "As", "As", "Ga", "Ga", "Ga", "Ga", "Ga", "Sb", "Sb", "Sb", "Sb", "Sb", "Ga", "Ga", "Ga", "Ga", "Ga", "As", "As", "As", "As", "As", "Ga", "Ga", "Ga", "Ga", "Ga", "Sb", "Sb", "Sb", "Sb", "Sb", "Ga", "Ga", "Ga", "Ga", "Ga", "As", "As", "As", "As", "As", "Ga", "Ga", "Ga", "Ga", "Ga", "Sb", "Sb", "Sb", "Sb", "Sb", "Ga", "Bi", "Bi", "Bi", "Bi", "Bi", "Bi", "Bi", "Bi", "Bi", "Bi", "Bi", "Bi", "Bi", "Bi", "Bi", "Bi", "Bi", "Bi", "Bi", "Bi", "Bi", "Bi", "Bi", "Bi", "Bi", "Bi", "Bi", "Bi", "Bi", "Bi", "Bi", "Bi"], "cartesian_positions_angstrom": [[3.404, 6.412, -13.322], [-0.898, 8.463, -13.758], [-2.929, 4.336, -13.785], [1.109, 2.214, -13.559], [-2.223, 1.303, -13.874], [-4.343, 7.558, -13.608], [-6.346, 3.467, -13.502], [-0.101, 5.523, -13.993], [-4.636, 6.157, -10.38], [0.462, 6.346, -10.422], [-4.976, 10.441, -10.296], [0.8, 2.114, -10.388], [-4.169, 12.573, -8.846], [-4.345, 8.255, -8.757], [0.192, 4.235, -8.786], [-4.243, 4.563, -8.371], [0.069, 7.965, -8.426], [-6.348, 4.071, -7.262], [2.09, 4.186, -7.191], [2.162, 8.469, -7.279], [-2.013, 4.178, -7.403], [-2.145, 8.353, -7.408], [-2.09, 10.365, -5.89], [-6.275, 6.234, -5.886], [2.1, 6.312, -5.888], [-2.088, 2.169, -5.892], [-2.086, 6.264, -5.95], [-4.176, 2.088, -4.326], [-4.176, 6.264, -4.326], [-4.176, 10.439, -4.326], [0.0, 2.088, -4.326], [0.0, 6.264, -4.326], [-4.176, 4.176, -2.748], [-4.176, 8.351, -2.748], [0.0, 0.0, -2.748], [0.0, 4.176, -2.748], [0.0, 8.351, -2.748], [-6.264, 4.176, -1.374], [2.088, 4.176, -1.374], [2.088, 8.351, -1.374], [-2.088, 4.176, -1.374], [-2.088, 8.351, -1.374], [-2.088, 10.439, 0.0], [-6.264, 6.264, 0.0], [2.088, 6.264, 0.0], [-2.088, 2.088, 0.0], [-2.088, 6.264, 0.0], [-4.176, 2.088, 1.579], [-4.176, 6.264, 1.579], [-4.176, 10.439, 1.579], [0.0, 2.088, 1.579], [0.0, 6.264, 1.579], [-4.176, 4.176, 3.158], [-4.176, 8.351, 3.158], [0.0, 0.0, 3.158], [0.0, 4.176, 3.158], [0.0, 8.351, 3.158], [-6.264, 4.176, 4.531], [2.088, 4.176, 4.531], [2.088, 8.351, 4.531], [-2.088, 4.176, 4.531], [-2.088, 8.351, 4.531], [-2.097, 10.44, 5.911], [-6.268, 6.264, 5.902], [2.093, 6.264, 5.915], [-2.104, 2.089, 5.912], [-2.073, 6.263, 5.908], [-4.171, 6.301, 7.472], [-0.007, 2.056, 7.482], [-0.021, 10.396, 7.503], [0.012, 6.293, 7.505], [-4.174, 10.432, 7.515], [-4.23, 4.189, 8.983], [0.074, 4.164, 9.012], [4.077, 8.341, 9.103], [-4.075, 8.352, 9.115], [-0.018, 8.343, 9.164], [-2.091, 4.16, 10.253], [-6.328, 4.163, 10.394], [-6.169, 8.363, 10.428], [2.022, 8.338, 10.595], [-2.049, 8.324, 10.629], [-2.21, 2.217, 11.772], [-6.316, 6.261, 11.733], [-1.959, 6.065, 11.815], [-2.011, 10.523, 11.919], [2.003, 6.173, 11.97], [-0.051, 2.615, 13.226], [-4.178, 5.57, 13.209], [-4.167, 2.69, 13.552], [-0.029, 5.55, 13.598], [-4.17, 10.756, 13.472], [0.064, 0.535, 14.901], [-0.172, 7.178, 16.963], [-4.286, 9.406, 16.132], [-2.152, 3.175, 17.067], [-6.339, 5.116, 16.871], [-3.634, 6.353, 15.98], [2.618, 8.52, 17.148], [-1.428, 10.508, 16.719], [0.716, 4.262, 17.265], [-6.773, 5.324, 20.332], [-2.608, 3.266, 20.078], [-4.68, 9.559, 20.288], [-0.488, 7.444, 20.027], [0.846, 4.149, 20.38], [-3.336, 6.249, 20.133], [2.886, 8.359, 20.502], [-1.294, 10.416, 19.944], [2.72, 8.446, 23.608], [-1.455, 10.53, 23.226], [0.653, 4.26, 23.741], [-3.495, 6.331, 23.186], [-2.176, 3.099, 23.694], [-6.35, 5.149, 23.384], [-0.101, 7.216, 23.656], [-4.28, 9.334, 23.311], [-0.467, 7.426, 26.75], [-4.646, 9.525, 26.934], [-2.564, 3.233, 26.745], [-6.745, 5.337, 26.956], [-1.231, 10.407, 26.627], [2.923, 8.345, 27.053], [-3.308, 6.226, 26.811], [0.854, 4.157, 27.054]]}, "structure_relaxed_in_r2scan": {"lattice_angstrom": [[4.176, 8.351, 0.0], [-8.351, 4.176, 0.0], [-1.375, 5.023, 43.664]], "species": ["Bi", "Bi", "Bi", "Bi", "Bi", "Bi", "Bi", "Bi", "Sb", "Sb", "Sb", "Sb", "Ga", "Ga", "Ga", "Ga", "Ga", "As", "As", "As", "As", "As", "Ga", "Ga", "Ga", "Ga", "Ga", "Sb", "Sb", "Sb", "Sb", "Sb", "Ga", "Ga", "Ga", "Ga", "Ga", "As", "As", "As", "As", "As", "Ga", "Ga", "Ga", "Ga", "Ga", "Sb", "Sb", "Sb", "Sb", "Sb", "Ga", "Ga", "Ga", "Ga", "Ga", "As", "As", "As", "As", "As", "Ga", "Ga", "Ga", "Ga", "Ga", "Sb", "Sb", "Sb", "Sb", "Sb", "Ga", "Ga", "Ga", "Ga", "Ga", "As", "As", "As", "As", "As", "Ga", "Ga", "Ga", "Ga", "Ga", "Sb", "Sb", "Sb", "Sb", "Sb", "Ga", "Bi", "Bi", "Bi", "Bi", "Bi", "Bi", "Bi", "Bi", "Bi", "Bi", "Bi", "Bi", "Bi", "Bi", "Bi", "Bi", "Bi", "Bi", "Bi", "Bi", "Bi", "Bi", "Bi", "Bi", "Bi", "Bi", "Bi", "Bi", "Bi", "Bi", "Bi", "Bi"], "cartesian_positions_angstrom": [[3.424, 6.418, -13.41], [-0.86, 8.485, -13.751], [-2.889, 4.325, -13.723], [1.195, 2.232, -13.725], [-2.173, 1.292, -13.87], [-4.31, 7.562, -13.613], [-6.307, 3.488, -13.525], [-0.063, 5.537, -13.972], [-4.762, 6.166, -10.382], [0.508, 6.315, -10.396], [-4.944, 10.454, -10.31], [0.664, 2.109, -10.383], [-4.174, 12.579, -8.813], [-4.362, 8.285, -8.77], [0.17, 4.19, -8.758], [-4.267, 4.595, -8.379], [0.067, 7.916, -8.405], [-6.352, 4.056, -7.239], [2.084, 4.192, -7.182], [2.157, 8.466, -7.258], [-2.032, 4.187, -7.394], [-2.159, 8.341, -7.402], [-2.089, 10.35, -5.892], [-6.275, 6.23, -5.898], [2.102, 6.312, -5.895], [-2.092, 2.173, -5.897], [-2.09, 6.264, -5.949], [-4.176, 2.088, -4.326], [-4.176, 6.264, -4.326], [-4.176, 10.439, -4.326], [0.0, 2.088, -4.326], [0.0, 6.264, -4.326], [-4.176, 4.176, -2.748], [-4.176, 8.351, -2.748], [0.0, 0.0, -2.748], [0.0, 4.176, -2.748], [0.0, 8.351, -2.748], [-6.264, 4.176, -1.374], [2.088, 4.176, -1.374], [2.088, 8.351, -1.374], [-2.088, 4.176, -1.374], [-2.088, 8.351, -1.374], [-2.088, 10.439, 0.0], [-6.264, 6.264, 0.0], [2.088, 6.264, 0.0], [-2.088, 2.088, 0.0], [-2.088, 6.264, 0.0], [-4.176, 2.088, 1.579], [-4.176, 6.264, 1.579], [-4.176, 10.439, 1.579], [0.0, 2.088, 1.579], [0.0, 6.264, 1.579], [-4.176, 4.176, 3.158], [-4.176, 8.351, 3.158], [0.0, 0.0, 3.158], [0.0, 4.176, 3.158], [0.0, 8.351, 3.158], [-6.264, 4.176, 4.531], [2.088, 4.176, 4.531], [2.088, 8.351, 4.531], [-2.088, 4.176, 4.531], [-2.088, 8.351, 4.531], [-2.095, 10.441, 5.915], [-6.263, 6.263, 5.908], [2.099, 6.263, 5.92], [-2.098, 2.09, 5.921], [-2.072, 6.26, 5.916], [-4.168, 6.303, 7.473], [0.002, 2.057, 7.484], [-0.018, 10.4, 7.5], [0.02, 6.292, 7.503], [-4.168, 10.432, 7.515], [-4.229, 4.189, 8.994], [0.09, 4.165, 9.024], [4.081, 8.341, 9.112], [-4.062, 8.353, 9.124], [-0.011, 8.346, 9.161], [-2.077, 4.165, 10.242], [-6.326, 4.165, 10.397], [-6.152, 8.368, 10.433], [2.031, 8.337, 10.58], [-2.038, 8.328, 10.62], [-2.189, 2.219, 11.758], [-6.305, 6.261, 11.753], [-1.941, 6.069, 11.812], [-2.004, 10.526, 11.936], [2.007, 6.179, 11.973], [-0.044, 2.627, 13.244], [-4.155, 5.57, 13.209], [-4.124, 2.695, 13.532], [-0.019, 5.548, 13.596], [-4.164, 10.769, 13.484], [0.051, 0.545, 14.967], [-0.217, 7.143, 16.97], [-4.312, 9.406, 16.141], [-2.175, 3.157, 17.04], [-6.314, 5.135, 16.902], [-3.596, 6.352, 15.987], [2.579, 8.485, 17.189], [-1.447, 10.507, 16.755], [0.741, 4.228, 17.253], [-6.802, 5.312, 20.293], [-2.633, 3.263, 20.056], [-4.699, 9.578, 20.234], [-0.508, 7.429, 20.037], [0.816, 4.173, 20.35], [-3.369, 6.259, 20.046], [2.863, 8.374, 20.534], [-1.319, 10.429, 19.888], [2.716, 8.438, 23.652], [-1.469, 10.535, 23.232], [0.672, 4.255, 23.741], [-3.492, 6.324, 23.095], [-2.182, 3.106, 23.702], [-6.349, 5.159, 23.363], [-0.101, 7.212, 23.606], [-4.308, 9.332, 23.264], [-0.475, 7.416, 26.752], [-4.637, 9.534, 26.922], [-2.558, 3.236, 26.781], [-6.74, 5.326, 26.902], [-1.234, 10.422, 26.557], [2.924, 8.335, 26.997], [-3.333, 6.222, 26.766], [0.869, 4.158, 26.986]]}}], "notes_on_the_results": {"notes": ["at electron barriers under 0.19 eV the Fermi level is inside r²SCAN's own conduction band, whose electrons may hold the barrier up", "the search could add or remove atoms at the chemical potentials given, as if from a reservoir, and the interface energy includes what that gained; had the two crystals been their only source, with pure elements left over or the alloy's proportions shifted, the same cells would give 0.57 J/m², or less if those elements reacted in turn", "along (001) this ordered alloy is a stack of pure planes, and the search tried only three of each face's four endings, so which parent compound's layer meets the contact, and a surplus of up to a plane, may come from that limit or from only a slight preference"]}, "run_times": ["structure search with the learned potential PET-MAD, 2 runs (125 to 144 atoms): 339 to 689 s each on 16 vCPUs (AMD EPYC, Intel Xeon).", "r²SCAN relaxation in our DFT code, 2 runs (125 to 144 atoms): 128 to 308 s each on 16 vCPUs (AMD EPYC).", "r²SCAN single point in our DFT code (144 atoms): 312 s on 60 vCPUs (Intel Xeon).", "r²SCAN single point in our DFT code (125 atoms): 181 s on 60 vCPUs (Intel Xeon)."]}